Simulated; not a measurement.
{"formula": "Li3Nb2VO6", "space_group": "C2/m", "property": "orbital make-up of the electronic states", "method": {"name": "r²SCAN+U (U = 1 eV on V), with Löwdin's projections of the states", "program": "our DFT code", "known_error": "In our tests on eleven compounds of Cr to Ni, VASP's U, which acts on other orbitals than our DFT code's, gave the d states 1 to 9 points more of the valence edge, in one made the lowest empty state another band's, and moved the d states' centre up by up to 0.4 eV and the anion's p down by up to 0.6 in the five where those were compared, while another choice of orbitals often changes a share by 10 to 60% of itself."}, "notes": ["Our DFT code projects the states on free atoms' orbitals, made orthogonal by Löwdin's method, and our own script averages over energy, so counts and shares are approximate.", "A shell's centre is the mean energy of the middle 80% of its filled states, over all its element's atoms, and its marks are the means around their 10% and 90% points. Its count includes its share of the bonds, so a formally empty shell has one too.", "What a shell has below the lowest energy that is counted, as in the 2s bands of N, O and F, is left out, so its count can be short.", "Energies are from the valence-band top, and states are counted down to −12 eV. A shell may have gaps between its marks, so its centre is a mean and needn't be a level. Weight in a distant band can pull a mark far out, and the centre too.", "The U lowers the filled states of the shell that it acts on and raises the empty ones, so these figures depend on its size.", "The shares of the highest filled and the lowest empty state are means over any states that are degenerate with them. Those within 0.3 eV can differ, since a flatter band nearby can outweigh that state.", "The rest of the states lies in shells that aren't named, such as most elements' outer s, or in no orbital, as between the atoms. Most metals' empty p shells aren't projected on, so their neighbours' counts and shares take in part of that weight.", "The remaining notes are on the crystal's structure and ground state.", "In our tests on oxides, the gap in r²SCAN with a U missed measured ones by 0.5 eV on average, and was about as often too wide as too narrow.", "r²SCAN+U can choose the wrong magnetic order, or give one to a crystal that really has none."], "caution": "The crystal's structure or ground state is in some doubt; see the notes after the results.", "structure": {"cell": {"a": 13.538, "b": 2.884, "c": 6.078, "beta": 105.98}, "sites": [["Li", "2a", 0, 0, 0], ["Li", "4i", 0.3424, 0, 0.6604], ["Nb", "4i", 0.3225, 0, 0.1446], ["V", "2c", 0, 0, 0.5], ["O", "4i", 0.1553, 0, 0.1001], ["O", "4i", 0.159, 0, 0.5901], ["O", "4i", 0.4884, 0, 0.2637]], "relaxed_in": "r²SCAN+U (U = 1 eV on V)", "starting_structure": "a calculated one from the Alexandria database"}, "values": {"filled_shells": {"Nb 4d": {"electrons_per_atom": 3.3, "centre_eV": -3.71, "lower_mark_eV": -7.0, "upper_mark_eV": -0.5}, "V 3d": {"electrons_per_atom": 3.2, "centre_eV": -3.08, "lower_mark_eV": -6.6, "upper_mark_eV": -0.8}, "O 2p": {"electrons_per_atom": 5.0, "centre_eV": -5.13, "lower_mark_eV": -6.8, "upper_mark_eV": -3.4}}, "shares_within_0.3_eV_of_the_valence_band_top_percent": {"Nb 4d": 67, "O 2p": 22, "V 3d": 5, "the rest": 5}, "shares_within_0.3_eV_of_the_conduction_band_bottom_percent": {"Nb 4d": 53, "V 3d": 31, "O 2p": 14, "the rest": 2}, "shares_of_the_highest_filled_state_percent": {"Nb 4d": 66, "O 2p": 30, "the rest": 4}, "shares_of_the_lowest_empty_state_percent": {"Nb 4d": 68, "V 3d": 15, "O 2p": 14, "the rest": 2}}, "ground_state": {"method": "r²SCAN+U", "program": "our DFT code", "energy_above_hull_meV_per_atom": 94, "magnetic_order": "antiferromagnetic", "kind_of_order_is_decided_in_this_method": false}, "notes_on_the_results": {"notes": ["The remaining notes are on the crystal's structure and ground state.", "The magnetic order is undecided, since the lowest states are too close to rank with confidence.", "The electrons with a U may settle in several states, and this is the lowest that a search found in this cell."]}, "run_times": {"this_property": ["Our DFT code, r²SCAN+U single point with density of states (24 atoms, 300 k-points, 2,000-point k-mesh for the density of states, spin-polarised): 73 s on 16 vCPUs (AMD EPYC)."]}}